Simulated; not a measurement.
{"formula": "RbUZrTe5", "space_group": "Pmma", "property": "magnetic ground state among collinear orders", "method": {"name": "r²SCAN+rVV10", "program": "dft", "known_error": "On compounds of Ce, Yb and the actinides in our tests, it told rightly whether a magnet has a net moment or is an antiferromagnet in 29 of 41, and gave moments to 30 of 43 that have no magnetic order. Its competing phases and elements may have used any of our builds. Put on one zero, their energies agreed within 0.13 meV per atom in nine of ten, but about one magnetic run in fifty ended in another state."}, "notes": ["The moments are spins alone, and a site's is that within a sphere whose radius is about 0.4 of its atom's shortest bond.", "A label such as Te1 counts that element's sites, in the structure's order.", "The values with spin–orbit coupling rest on a further run, with no atom moved and the spins started along c. All the others leave it out. A small change in an actinide's spin doesn't show that the coupling matters little.", "A partly filled 5f shell has several states in r²SCAN, and a calculation can end in one that is up to 0.1 eV per atom above the lowest, with another gap and another ranking of the magnetic orders. In our tests, r²SCAN's volumes for metals with moments on uranium ran from 4% too small to 7% too large.", "The moments on uranium are the spins alone, without the orbital moment, which opposes the spin and is usually as large or larger. The real moments on uranium, and their order, may be quite different, and in many such metals they vanish.", "DFT can miss strong correlation in the 5f bands of uranium, so the real states at the Fermi level may be quite different.", "r²SCAN+rVV10 can give a metal moments that are too large, or that the real one lacks, and can choose the wrong order."], "caution": "Some of these results are doubtful; see the notes after them.", "structure": {"cell": {"a": 6.276, "b": 8.246, "c": 10.555}, "sites": [["Rb", "2e", 0.25, 0, 0.2155], ["U", "2f", 0.25, 0.5, 0.6623], ["Zr", "2b", 0, 0.5, 0], ["Te", "2f", 0.25, 0.5, 0.2297], ["Te", "4h", 0, 0.2424, 0.5], ["Te", "4k", 0.25, 0.2438, 0.8803]], "relaxed_in": "r²SCAN+rVV10", "starting_structure": "a calculated one, made by putting other elements into a structure from the Materials Project or the Crystallography Open Database and relaxing it with the learned potential PET-OMat"}, "values": {"magnetic_order": "antiferromagnetic", "kind_of_order_is_decided_in_this_method": false, "net_moment_μB_per_formula_unit": 0.0, "site_moments_μB": {"U": [2.31, -2.31], "Zr": [0.08, -0.08], "Te1": [0.05, -0.05], "Te2": [0.07, -0.07], "Te3": [0.06, -0.06]}, "with_spin_orbit": {"sizes_of_spin_moments_μB": {"U": 2.08}}, "without_it_on_the_same_k_points": {"sizes_of_spin_moments_μB": {"U": 2.26}}, "list_of_orders": [{"order": "the ground state's order (spins opposed in none of the U–U pairs at 4.69 Å, none at 6.23 Å, none at 7.76 Å and all at 8.27 Å)", "energy_meV_per_magnetic_atom": -3.8}, {"order": "parallel spins", "energy_meV_per_magnetic_atom": 0}, {"order": "spins opposed in all of the U–U pairs at 4.69 Å, none at 6.23 Å, none at 7.76 Å and none at 8.27 Å", "energy_meV_per_magnetic_atom": 25}, {"order": "spins opposed in none of the U–U pairs at 4.69 Å, none at 6.23 Å, all at 7.76 Å and none at 8.27 Å", "energy_meV_per_magnetic_atom": 44}, {"order": "spins opposed in half of the U–U pairs at 4.69 Å, all at 6.23 Å, half at 7.76 Å and none at 8.27 Å", "energy_meV_per_magnetic_atom": 46}]}, "ground_state": {"method": "r²SCAN+rVV10", "program": "dft", "energy_above_hull_meV_per_atom": 14}, "notes_on_the_results": {"notes": ["By their coarse meshes of k-points, the list's energies can be several meV off.", "The magnetic order is undecided, since the lowest states are too close to rank with confidence. One of them has a net moment of 2.2 μB per formula unit, and the values are for another. Spins are parallel out to 7.79 Å, and opposed in all of the U–U pairs at 8.25 Å and in all at 9.46 Å. The spins form alternating (010) layers, 8.2 Å apart. The pairs that Te bridges at over 140° are U–Te–U at 6.28 Å (140°), all parallel.", "This is the lowest state found from 11 collinear starts. The list's distances and energies, per U, are from rougher runs with fewer k-points, on the structure relaxed from parallel spins. With the two compared states relaxed and with the full k-points, this state lies 0.9 meV per U below parallel spins. The list leaves out further states, from +44 up."]}}